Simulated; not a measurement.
{"formula": "IrCuAl2", "space_group": "Cmme", "property": "phonon spectrum", "method": {"name": "harmonic phonons by finite displacements in r²SCAN", "program": "The DFT code for the forces and phonopy 4.13 for the interpolation, with our own scripts for the force constants and sums", "known_error": "In our tests on crystals that r²SCAN makes metals without moments, the entropy at 298 K was typically 2% from the measured one and at worst 13% too low (13 crystals), the highest optical frequency at Γ, without any longitudinal shift, typically 4% and at worst 14% (14), and the zone's boundary wasn't tested."}, "notes": ["The force constants are from frozen waves at 12 distinct wavevectors, on a superlattice that is at least 14 Å across.", "The electrons are smeared by 0.15 eV, which weakens any anomaly that comes from the Fermi surface.", "The sums over the modes are given whether or not the crystal survives to each temperature, and leave out anharmonicity, thermal expansion and the electrons' part.", "The k-points can move a metal's low modes far: in our tests a denser mesh raised one by half in one metal, and made a large imaginary one real in another.", "An instability that the Fermi surface causes between the calculated wavevectors could be missed, as could a weak one to a uniform strain.", "The Debye temperature is that of a Debye spectrum with the same mean frequency, and can lie far from the usual one, which rests on the sound waves.", "The dispersion's lines are in the reciprocal axes of the conventional cell, and run from Γ up to the wave that doubles the primitive cell. A point with * is interpolated, which is least sure for the lowest branches, and can make a real mode imaginary.", "Wavevectors q are in the reciprocal axes of the conventional cell. After ≡ comes the shortest equivalent one.", "The values leave out spin–orbit coupling."], "values": {"has_imaginary_modes": false, "highest_frequency_cm-1": 530, "optical_frequencies_at_gamma_cm-1": [93, 117, 120, 120, 139, 140, 148, 158, 200, 227, 255, 267, 288, 295, 296, 301, 326, 335, 357, 361, 514], "frequencies_at_zone_boundary_cm-1": {"q = (0, 0, 1/2)": [68, 70, 78, 100, 123, 132, 137, 141, 142, 158, 168, 199, 227, 241, 262, 294, 307, 308, 328, 351, 352, 353, 360, 514], "q = (1, 0, 0) ≡ (0, 1, 0)": [90, 105, 113, 119, 121, 123, 135, 139, 153, 164, 169, 216, 221, 221, 249, 284, 300, 316, 318, 328, 329, 337, 413, 524], "q = (1/2, 1/2, 0)": [90, 90, 109, 109, 131, 131, 141, 141, 146, 146, 173, 173, 261, 261, 283, 283, 305, 305, 337, 337, 371, 371, 406, 406], "q = (1/2, 1/2, 1/2)": [99, 99, 116, 116, 139, 139, 143, 143, 157, 157, 175, 175, 248, 248, 290, 290, 317, 317, 333, 333, 379, 379, 418, 418], "q = (1, 0, 1/2) ≡ (0, 1, 1/2)": [116, 118, 120, 126, 127, 135, 136, 148, 158, 168, 168, 219, 220, 221, 247, 274, 288, 304, 316, 337, 340, 373, 433, 530]}, "dispersion_cm-1": {"(ζ, 0, 0)": {"ζ = 0": [0, 0, 0, 93, 117, 120, 120, 139, 140, 148, 158, 200, 227, 255, 267, 288, 295, 296, 301, 326, 335, 357, 361, 514], "ζ = 1/4*": [43, 55, 84, 102, 123, 124, 133, 140, 143, 143, 159, 192, 260, 283, 285, 289, 292, 296, 301, 326, 339, 359, 368, 482], "ζ = 1/2": [81, 91, 106, 121, 128, 130, 139, 142, 142, 159, 169, 170, 261, 264, 281, 300, 301, 308, 325, 340, 354, 388, 398, 408], "ζ = 3/4*": [93, 108, 113, 115, 126, 130, 133, 140, 153, 160, 161, 204, 236, 254, 276, 282, 301, 320, 322, 325, 328, 345, 406, 494], "ζ = 1": [90, 105, 113, 119, 121, 123, 135, 139, 153, 164, 169, 216, 221, 221, 249, 284, 300, 316, 318, 328, 329, 337, 413, 524]}, "(0, ζ, 0)": {"ζ = 0": [0, 0, 0, 93, 117, 120, 120, 139, 140, 148, 158, 200, 227, 255, 267, 288, 295, 296, 301, 326, 335, 357, 361, 514], "ζ = 1/4*": [33, 35, 61, 98, 118, 120, 131, 137, 144, 146, 156, 202, 226, 247, 273, 287, 295, 295, 313, 325, 335, 355, 370, 515], "ζ = 1/2": [63, 65, 108, 110, 118, 121, 129, 140, 148, 150, 155, 206, 223, 235, 275, 279, 296, 301, 322, 328, 334, 348, 392, 519], "ζ = 3/4*": [84, 89, 118, 119, 121, 123, 136, 140, 145, 159, 165, 212, 221, 225, 258, 283, 299, 310, 319, 330, 332, 340, 408, 522], "ζ = 1": [90, 105, 113, 119, 121, 123, 135, 139, 153, 164, 169, 216, 221, 221, 249, 284, 300, 316, 318, 328, 329, 337, 413, 524]}, "(0, 0, ζ)": {"ζ = 0": [0, 0, 0, 93, 117, 120, 120, 139, 140, 148, 158, 200, 227, 255, 267, 288, 295, 296, 301, 326, 335, 357, 361, 514], "ζ = 1/8*": [21, 26, 47, 92, 118, 118, 126, 139, 141, 147, 162, 199, 227, 254, 265, 295, 296, 297, 303, 328, 337, 357, 361, 514], "ζ = 1/4*": [40, 50, 86, 87, 113, 119, 139, 140, 141, 147, 166, 199, 227, 249, 263, 294, 301, 305, 314, 334, 342, 355, 361, 514], "ζ = 3/8*": [56, 69, 80, 105, 115, 122, 141, 142, 144, 152, 168, 199, 227, 243, 262, 294, 306, 307, 326, 345, 349, 353, 360, 514], "ζ = 1/2": [68, 70, 78, 100, 123, 132, 137, 141, 142, 158, 168, 199, 227, 241, 262, 294, 307, 308, 328, 351, 352, 353, 360, 514]}}, "density_of_states": {"bin_width_cm-1": 40, "percent_of_modes": [0, 2, 13, 27, 6, 4, 9, 14, 13, 5, 3, 1, 2, 0]}, "mean_frequency_cm-1": 229, "mean_frequency_by_element_cm-1": {"Ir": 126, "Cu": 164, "Al": 314}, "debye_temperature_of_the_mean_frequency_K": 440, "widest_gap_cm-1": 0, "zero_point_energy_meV_per_atom": 42.7, "vibrational_free_energy_meV_per_atom": {"50 K": 42, "100 K": 40, "200 K": 26, "298 K": 3, "600 K": -109, "1000 K": -317}, "vibrational_entropy_J_per_K_mol_atoms": {"50 K": 1.8, "100 K": 7.4, "200 K": 18.5, "298 K": 26.9, "600 K": 43.3, "1000 K": 55.8}, "isochoric_heat_capacity_J_per_K_mol_atoms": {"50 K": 4.6, "100 K": 12.1, "200 K": 19.6, "298 K": 22.2, "600 K": 24.2, "1000 K": 24.7}, "isochoric_specific_heat_at_298_K_J_per_g_K": 0.286, "mean_on_site_force_constant_N_per_m": {"Ir": 204, "Cu": 110, "Al": 168}, "rms_displacement_along_one_axis_at_298_K_Å": {"Ir": 0.058, "Cu": 0.076, "Al": 0.069}, "rms_displacement_along_one_axis_at_0_K_Å": {"Ir": 0.028, "Cu": 0.042, "Al": 0.047}, "rms_displacement_by_axis_at_298_K_Å": {"Ir": {"a": 0.062, "b": 0.055, "c": 0.055}, "Cu": {"a": 0.074, "b": 0.075, "c": 0.079}, "Al": {"a": 0.067, "b": 0.067, "c": 0.072}}}, "structure": {"cell": {"a": 5.071, "b": 8.055, "c": 5.204}, "sites": [["Ir", "4g", 0, 0.25, 0.3195], ["Cu", "4a", 0.25, 0, 0], ["Al", "4b", 0.25, 0, 0.5], ["Al", "4g", 0, 0.25, 0.8279]], "relaxed_in": "r²SCAN", "starting_structure": "a calculated one from the Materials Project"}, "ground_state": {"method": "r²SCAN", "program": "dft", "energy_above_hull_meV_per_atom": 0, "magnetic_order": "none"}, "notes_on_the_results": {"notes": ["The zone's boundary is listed only where a wave doubles the cell. The softest mode there has 52% of its kinetic energy on Ir and 41% on Cu, and moves the atoms mostly along a. Cu moves furthest.", "The spectrum has no gap wider than 6 cm⁻¹."]}, "run_times": {"this_property": ["r²SCAN single point (8 atoms, 1,024 k-points): 23 s on 4 vCPUs (AMD EPYC).", "r²SCAN single point, 72 runs: from 22 s (8 atoms, 1,024 k-points) to 2.4 min (32 atoms, 256 k-points) on 16 vCPUs (AMD EPYC), summing to 90 min.", "phonopy, phonon spectrum and thermal properties from given force constants (8 atoms): 2 s on 4 vCPUs (AMD EPYC).", "phonopy, phonon density of states from given force constants (8 atoms): 2 s on 4 vCPUs (AMD EPYC).", "phonopy, phonon dispersion from given force constants (8 atoms): 2 s on 4 vCPUs (AMD EPYC).", "Together these used 24 vCPU-hours."]}}